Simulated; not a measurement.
{"material": "amorphous La₂O₃", "defect": "Rh in place of La", "method": "These results are calculated by density functional theory, in the hybrid HSE06 unless a key names another functional. The film is modelled by 6 periodic cells, with no surface, which were chosen from 9 for a low energy and a wide gap. First the learned potential PET-MAD-S 1.6 quenched them from the melt at about 400 K/ps, with springs to keep hot anions from pairing. r²SCAN then aged each by keeping whichever of over 100 local disturbances lowered it, and r²SCAN+rVV10 relaxed it to zero stress. Plain r²SCAN then relaxed its atoms once more. Each site is a random La atom of a cell. The film only relaxes about the defect, and isn't melted or annealed with it, so an impurity that was there during growth may be bonded otherwise. Our plane-wave PAW DFT code relaxed each charge at fixed volume and spin, first in r²SCAN (500 eV) from distorted starts and from the neighbouring charges' structures, and then in HSE06 (450 eV) from the best of those, at Γ. Spin–orbit coupling and zero-point motion are left out. Charged cells have Kumagai and Oba's correction, and vertical levels that of Gake et al., both in our own code, with the film's dielectric constants from perturbation theory in r²SCAN, at Γ in one to three of its cells.", "known_error": "In our tests, mostly on vacancies, H and main-group guests in oxides and nitrides, a site's thermodynamic level in HSE06 moved by 0.05 eV in VASP at the same structures (root mean square), by 0.2 in a cell four times as large, and by 0.2 with 60% more starts, which moved a mean of six sites by 0.1. Most hardly moved, and a few by 1 eV or more. Those starts moved HSE06's vertical levels by 0.4 eV, and formation energies in both HSE06 and r²SCAN by 0.2, apart from two sites in Si₃N₄. Where we compared them, HSE06's gaps of such cells lay from about 1.5 eV under measured ones (SiO₂ and AlN) to about 1 over (Nb₂O₅), so whether a level near an edge is in a real film's gap isn't settled.", "check_against_measurements": "In HSE06, eleven vertical levels in amorphous oxides were 0.9 eV from measured absorption, photoemission and detrapping energies (root mean square), which misses our bar of 0.6, though an absorption also has the attraction that these leave out. The error in a change was 1.2 eV, against 2.1 for predicting none. HSE06's thermodynamic levels in two silicate glasses failed against redox potentials in melts: under 80% of pairs were in order, and changes were worse than predicting none. A melt compensates each charge and these cells don't, and the errors follow the defect's charge, by about 1 eV for each unit.", "definitions": "A level is the Fermi level at which two relaxed charges are equal in energy, whatever barrier lies between them. A vertical level keeps the atoms of its first charge, and has no attraction between electron and hole. Each method's edges are its own highest filled and lowest empty levels of the same cell with nothing added. They can be tail states, and they and the film's own traps can lie on the miscoordinated atoms that a fast quench leaves. U is the level at which a charge gains an electron less that at which it loses one. It is given only at sites where every carrier is on or beside the defect, and the spin on the Rh changes in both steps with no bond between anions made or broken, so its mean needn't be the difference of the mean levels. A carrier counts as spread if under about half of it lies in a sphere of 15 atoms' volume. So small a cell can't hold a shallow, hydrogen-like state. A state with no unpaired electron is spin-restricted. Each method has its own state of each charge, which is the lowest that it found, except that one with a spread carrier has to be 0.7 eV lower to count, and one with a carrier trapped elsewhere 0.5 eV. Charges that weren't tried can be lower, as the film itself can trap further carriers. A bond is any contact within 0.45 Å of the covalent radii's sum that no third atom bridges at over 80°. Formation energies have the Fermi level at the method's own valence edge, and exchange atoms with fcc Rh and double hcp La. They leave out what the glass itself gained, where undoing the defect shows a gain. If the Rh held all the change, its formal valence would be the charge plus 3. An atom's spin or share is that in its Voronoi cell.", "charges_tried": ["+1", "0", "−1", "−2"], "site": "6 of 6", "place_angstrom": [7.97, 1.79, 7.76], "bonds_of_the_La_that_was_there_in_r2scan": "O at 2.33, O at 2.35, O at 2.37, O at 2.42, O at 2.62, O at 2.91, O at 3.17, O at 3.18 Å", "the_host_cells_atoms_by_number_of_bonds_in_r2scan": {"La": {"5": 3, "6": 23, "7": 14, "8": 2}, "O": {"3": 3, "4": 44, "5": 16}}, "structure_before_relaxing_made_from_the_r2scan_host": {"lattice_angstrom": [[11.763, 0.133, 0.508], [0.148, 12.619, -0.641], [0.507, -0.644, 12.442]], "positions_angstrom": {"La1": [4.9, 6.65, 0.11], "La2": [3.25, 6.05, 3.95], "La3": [11.26, 0.66, 9.32], "La4": [10.27, 8.8, 2.62], "La5": [2.39, 3.33, 6.77], "La6": [8.41, 4.09, 10.87], "La7": [2.24, -0.14, 11.68], "La8": [8.56, 5.63, 2.0], "La9": [11.44, 1.19, 5.77], "La10": [11.15, 10.33, 11.17], "La11": [7.39, 9.09, 0.15], "La12": [10.57, 4.49, 8.13], "La13": [5.77, 4.69, 7.75], "La14": [5.37, 11.52, 13.13], "La15": [9.02, 0.75, 11.76], "La16": [5.88, 3.0, 1.33], "La17": [10.83, 2.67, 1.48], "La18": [8.22, 11.24, 5.18], "La19": [4.63, 0.29, 8.05], "La20": [3.09, 0.0, 4.68], "La21": [10.42, 10.08, 7.62], "La22": [5.29, 2.91, 4.64], "La23": [7.67, 7.21, 9.2], "La24": [2.41, 2.78, 2.23], "La25": [2.46, 9.59, 0.31], "La26": [1.73, 9.49, 4.25], "La27": [8.2, 12.56, 1.99], "La28": [4.46, 2.84, 10.71], "La29": [0.79, 7.15, 7.1], "La30": [11.17, 6.83, 11.3], "La31": [8.42, 7.64, 5.76], "La32": [1.03, 3.37, 10.28], "La33": [7.15, 10.84, 9.11], "La34": [8.69, 2.94, 4.54], "La35": [11.38, 5.59, 4.7], "La36": [5.13, 8.79, 6.54], "La37": [3.19, 6.36, 9.71], "La38": [1.31, 6.09, 0.81], "La39": [11.7, 11.97, 2.15], "La40": [2.54, 10.24, 7.99], "La41": [5.28, 9.07, 2.79], "O42": [1.47, 4.91, 2.9], "O43": [10.33, 1.34, 3.71], "O44": [7.55, 0.8, 4.77], "O45": [3.27, 7.17, 1.8], "O46": [4.41, 1.22, 3.04], "O47": [1.11, 7.24, 4.57], "O48": [9.79, 9.48, 5.41], "O49": [9.73, 9.42, 0.28], "O50": [0.74, 4.85, 6.16], "O51": [6.69, 0.79, 0.65], "O52": [1.86, 7.25, 11.5], "O53": [3.02, 7.94, 7.86], "O54": [6.02, 2.31, 9.01], "O55": [9.95, 2.95, 6.5], "O56": [3.56, 10.74, 2.41], "O57": [0.97, 1.09, 1.41], "O58": [6.95, 3.37, 6.25], "O59": [11.13, 8.57, 9.47], "O60": [6.77, 7.31, 1.73], "O61": [8.06, 9.31, 7.71], "O62": [3.36, 11.28, 6.01], "O63": [6.32, 3.8, 12.03], "O64": [1.75, 2.03, 4.67], "O65": [10.68, 6.77, 1.2], "O66": [4.11, 1.57, 6.24], "O67": [8.5, 3.43, 0.53], "O68": [10.13, 4.22, 3.13], "O69": [8.18, 4.81, 8.68], "O70": [12.67, 11.51, 9.62], "O71": [6.72, 9.39, 4.86], "O72": [3.74, 2.07, 0.28], "O73": [3.93, 10.87, 11.56], "O74": [0.88, 9.51, 6.49], "O75": [3.46, 4.86, 11.63], "O76": [0.66, 9.4, 2.09], "O77": [10.22, 12.44, 6.68], "O78": [3.91, 8.33, 4.59], "O79": [7.13, 3.88, 3.13], "O80": [4.99, 10.53, 8.24], "O81": [4.28, 4.15, 2.76], "O82": [9.38, 6.87, 3.82], "O83": [7.45, 9.13, 10.51], "O84": [1.0, 11.84, 3.81], "O85": [10.2, 6.61, 6.96], "O86": [9.74, 0.25, 0.97], "O87": [6.65, 10.83, 1.75], "O88": [8.63, 6.46, 11.32], "O89": [9.62, 11.54, 9.63], "O90": [4.85, 8.98, 0.29], "O91": [0.86, 3.81, 0.19], "O92": [3.5, 4.12, 8.79], "O93": [6.42, 6.92, 7.04], "O94": [0.72, 11.12, -0.45], "O95": [9.54, 11.03, 2.99], "O96": [9.22, 2.01, 9.71], "O97": [11.63, 1.48, 11.48], "O98": [3.16, 1.04, 9.76], "O99": [0.98, 5.73, 9.03], "O100": [10.74, 4.51, 10.67], "O101": [6.94, -0.33, 7.74], "O102": [5.66, 6.17, 9.94], "O103": [4.16, 4.63, 5.79], "O104": [12.28, 2.61, 8.56], "Rh105": [7.97, 1.79, 7.76]}}, "gap_in_hse06_ev": 4.62, "gap_in_r2scan_ev": 3.64, "levels": [{"charges": "+1/0", "above_valence_edge_in_hse06_ev": 1.56, "below_conduction_edge_in_hse06_ev": 3.06, "above_valence_edge_in_r2scan_ev": 1.06}, {"charges": "0/−1", "above_valence_edge_in_hse06_ev": 2.24, "below_conduction_edge_in_hse06_ev": 2.38, "above_valence_edge_in_r2scan_ev": 1.69}, {"charges": "−1/−2", "above_valence_edge_in_hse06_ev": 3.18, "below_conduction_edge_in_hse06_ev": 1.44, "above_valence_edge_in_r2scan_ev": 2.44}], "vertical_levels": [{"from_charge": "+1", "to_charge": "0", "above_valence_edge_in_hse06_ev": 2.57, "below_conduction_edge_in_hse06_ev": 2.06}, {"from_charge": "0", "to_charge": "+1", "above_valence_edge_in_hse06_ev": 0.62, "below_conduction_edge_in_hse06_ev": 4.01}, {"from_charge": "−1", "to_charge": "0", "above_valence_edge_in_hse06_ev": 0.84, "below_conduction_edge_in_hse06_ev": 3.79}, {"from_charge": "−1", "to_charge": "−2", "above_valence_edge_in_hse06_ev": 3.77, "below_conduction_edge_in_hse06_ev": 0.85}, {"from_charge": "−2", "to_charge": "−1", "above_valence_edge_in_hse06_ev": 1.42, "below_conduction_edge_in_hse06_ev": 3.21}], "u_by_charge_in_hse06_ev": {"0": 0.68, "−1": 0.94}, "states_in_hse06": [{"charge": "+1", "unpaired_electrons": 1, "carriers": "on or beside the defect", "lowest_of_the_charges_tried_at_fermi_levels": "below 1.56 eV", "formation_energy_in_r2scan_ev": 6.42, "correction_included_in_hse06_ev": -0.02, "bonds_of_the_added_Rh": "O at 1.97, O at 1.98, O at 1.98, O at 2.02, O at 2.10, O at 2.16 Å", "atoms_with_most_spin": [{"atom": "Rh105", "spin": 0.67}, {"atom": "O101", "spin": 0.15, "from_the_added_atom_angstrom": 2.0, "bonds": "Rh at 1.97, La at 2.46, La at 2.75, La at 2.79 Å"}], "other_minima": [{"uncorrected_energy_over_this_in_hse06_ev": 0.29, "unpaired_electrons": 1}, {"uncorrected_energy_over_this_in_hse06_ev": 0.94, "unpaired_electrons": 3}], "unpaired_electrons_tried_in_either_method": [1, 3, 5], "starts": {"HSE06": 3, "r²SCAN": 12}, "largest_force_ev_per_angstrom": 0.039, "relaxed_positions_of_atoms_that_moved_over_0.15_angstrom": {"La3": [10.95, 0.68, 9.21], "La6": [8.27, 4.17, 10.87], "La8": [8.56, 5.54, 2.17], "La11": [7.35, 9.04, -0.01], "La18": [8.49, 11.4, 5.22], "La19": [4.95, 0.6, 8.12], "La21": [10.55, 9.98, 7.62], "La23": [7.6, 7.32, 9.08], "La27": [8.19, 12.41, 1.9], "La32": [0.86, 3.31, 10.27], "La33": [7.29, 10.96, 9.06], "La34": [8.64, 2.69, 4.77], "La36": [5.2, 8.98, 6.39], "O43": [10.39, 1.28, 3.9], "O44": [7.49, 0.67, 4.57], "O47": [1.26, 7.15, 4.71], "O50": [0.57, 4.68, 6.15], "O54": [6.13, 2.47, 9.18], "O55": [9.64, 2.46, 6.94], "O58": [6.82, 2.99, 6.51], "O61": [8.1, 9.44, 7.65], "O62": [3.34, 10.84, 5.75], "O67": [8.45, 3.57, 0.57], "O68": [10.07, 4.13, 3.35], "O69": [8.08, 4.38, 8.5], "O70": [12.62, 11.57, 9.47], "O71": [6.8, 9.58, 4.82], "O77": [10.55, 12.11, 6.62], "O78": [4.05, 8.25, 4.49], "O79": [7.13, 3.75, 3.35], "O80": [5.21, 10.85, 7.96], "O83": [7.33, 9.18, 10.37], "O87": [6.63, 10.77, 1.51], "O88": [8.65, 6.53, 11.05], "O96": [8.89, 2.03, 9.73], "O97": [11.44, 1.54, 11.46], "O98": [3.36, 1.02, 9.81], "O100": [10.61, 4.5, 10.5], "O101": [7.4, 0.42, 7.86], "Rh105": [7.82, 2.33, 8.09]}}, {"charge": "0", "unpaired_electrons": 0, "carriers": "on or beside the defect", "lowest_of_the_charges_tried_at_fermi_levels": "above 1.56 eV and below 2.24 eV", "formation_energy_in_r2scan_ev": 7.48, "bonds_of_the_added_Rh": "O at 2.03, O at 2.05, O at 2.07, O at 2.11, O at 2.18, O at 2.20 Å", "other_minima": [{"uncorrected_energy_over_this_in_hse06_ev": 0.3, "unpaired_electrons": 2}, {"uncorrected_energy_over_this_in_hse06_ev": 0.36, "unpaired_electrons": 2}, {"uncorrected_energy_over_this_in_hse06_ev": 0.94, "unpaired_electrons": 0}], "unpaired_electrons_tried_in_either_method": [0, 2, 4], "starts": {"HSE06": 4, "r²SCAN": 20}, "largest_force_ev_per_angstrom": 0.035, "relaxed_positions_of_atoms_that_moved_over_0.15_angstrom": {"La3": [10.9, 0.71, 9.2], "La6": [8.26, 4.12, 10.83], "La8": [8.56, 5.54, 2.15], "La11": [7.34, 9.04, -0.02], "La18": [8.43, 11.45, 5.3], "La19": [5.05, 0.63, 8.1], "La21": [10.55, 10.0, 7.61], "La23": [7.57, 7.31, 9.09], "La27": [8.2, 12.4, 1.92], "La32": [0.86, 3.31, 10.29], "La33": [7.29, 10.97, 9.03], "La34": [8.61, 2.71, 4.8], "La36": [5.18, 8.97, 6.39], "La40": [2.58, 10.36, 7.88], "O43": [10.38, 1.29, 3.88], "O44": [7.48, 0.66, 4.58], "O47": [1.25, 7.16, 4.7], "O50": [0.6, 4.69, 6.14], "O53": [3.03, 8.04, 7.98], "O54": [6.15, 2.53, 9.19], "O55": [9.69, 2.49, 6.93], "O58": [6.78, 3.02, 6.44], "O62": [3.33, 10.83, 5.71], "O68": [10.06, 4.14, 3.37], "O69": [8.11, 4.45, 8.47], "O70": [12.63, 11.58, 9.47], "O71": [6.78, 9.59, 4.82], "O77": [10.57, 12.14, 6.61], "O78": [4.04, 8.24, 4.48], "O79": [7.13, 3.75, 3.33], "O80": [5.19, 10.85, 7.96], "O83": [7.31, 9.17, 10.38], "O87": [6.64, 10.77, 1.51], "O88": [8.64, 6.51, 11.05], "O96": [8.91, 1.99, 9.8], "O97": [11.47, 1.53, 11.48], "O98": [3.39, 1.02, 9.82], "O100": [10.61, 4.5, 10.5], "O101": [7.38, 0.25, 7.86], "Rh105": [7.85, 2.39, 8.09]}}, {"charge": "−1", "unpaired_electrons": 1, "carriers": "on or beside the defect", "lowest_of_the_charges_tried_at_fermi_levels": "above 2.24 eV and below 3.18 eV", "formation_energy_in_r2scan_ev": 9.17, "correction_included_in_hse06_ev": 0.11, "bonds_of_the_added_Rh": "O at 2.01, O at 2.05, O at 2.08, O at 2.11 Å", "atoms_with_most_spin": [{"atom": "Rh105", "spin": 0.85}], "other_minima": [{"uncorrected_energy_over_this_in_hse06_ev": 0.51, "unpaired_electrons": 1}, {"uncorrected_energy_over_this_in_hse06_ev": 0.63, "unpaired_electrons": 3}], "unpaired_electrons_tried_in_either_method": [1, 3], "starts": {"HSE06": 3, "r²SCAN": 21}, "largest_force_ev_per_angstrom": 0.01, "relaxed_positions_of_atoms_that_moved_over_0.15_angstrom": {"La2": [3.24, 5.85, 3.96], "La3": [11.12, 0.73, 9.3], "La4": [10.47, 8.72, 2.81], "La5": [2.48, 3.54, 6.81], "La6": [8.52, 4.19, 10.94], "La7": [2.38, -0.04, 11.71], "La9": [11.49, 1.37, 5.79], "La10": [11.1, 10.5, 11.16], "La12": [10.19, 4.29, 8.0], "La13": [6.0, 4.78, 7.49], "La14": [5.41, 11.36, 13.33], "La15": [8.59, 0.75, 11.57], "La17": [10.71, 2.67, 1.28], "La18": [8.23, 11.35, 5.08], "La21": [10.49, 10.03, 7.75], "La22": [5.39, 2.71, 4.67], "La23": [7.55, 7.33, 9.38], "La24": [2.39, 2.69, 2.35], "La25": [2.42, 9.63, 0.15], "La26": [1.69, 9.43, 4.08], "La27": [8.29, 12.49, 1.88], "La29": [0.83, 7.0, 7.12], "La30": [11.1, 6.96, 11.4], "La37": [3.32, 6.23, 9.64], "O42": [1.48, 4.8, 2.77], "O44": [7.34, 0.86, 4.42], "O46": [4.24, 1.13, 3.06], "O47": [0.43, 7.55, 3.63], "O48": [9.72, 9.6, 5.53], "O49": [9.73, 9.49, 0.15], "O50": [1.54, 5.37, 5.61], "O51": [6.59, 0.79, 0.81], "O54": [6.62, 0.92, 9.82], "O55": [10.48, 3.51, 5.88], "O56": [3.58, 10.71, 2.6], "O57": [0.9, 1.22, 1.31], "O58": [7.1, 3.5, 6.09], "O61": [8.25, 9.19, 7.94], "O65": [10.6, 6.91, 1.25], "O67": [8.51, 3.38, 0.34], "O68": [10.06, 4.21, 2.99], "O69": [8.08, 5.02, 8.78], "O70": [12.37, 11.36, 9.19], "O72": [3.59, 2.21, 0.25], "O73": [3.97, 10.93, 11.69], "O74": [0.89, 9.3, 6.37], "O75": [3.42, 4.68, 11.52], "O76": [0.78, 9.67, 1.86], "O77": [9.83, 12.72, 6.66], "O78": [3.76, 8.21, 4.61], "O81": [4.3, 4.01, 2.84], "O82": [9.23, 6.86, 3.88], "O83": [7.4, 9.26, 10.7], "O85": [10.38, 6.39, 6.87], "O86": [9.6, 0.37, 0.75], "O87": [6.7, 10.75, 1.88], "O90": [4.8, 9.06, 0.45], "O91": [0.42, 4.12, -0.03], "O92": [4.11, 3.98, 8.68], "O94": [0.76, 11.25, -0.61], "O95": [9.68, 10.98, 2.92], "O96": [9.21, 2.21, 9.56], "O97": [11.83, 1.46, 11.33], "O99": [1.46, 5.21, 8.53], "O100": [10.8, 4.72, 10.44], "O101": [6.89, -0.57, 7.56], "O102": [5.58, 6.47, 10.19], "O103": [4.34, 4.54, 5.73], "O104": [12.12, 2.52, 8.2], "Rh105": [8.08, 0.86, 8.44]}}, {"charge": "−2", "unpaired_electrons": 2, "carriers": "on or beside the defect", "lowest_of_the_charges_tried_at_fermi_levels": "above 3.18 eV", "formation_energy_in_r2scan_ev": 11.61, "correction_included_in_hse06_ev": 0.31, "bonds_of_the_added_Rh": "O at 2.06, O at 2.06, O at 2.07 Å", "atoms_with_most_spin": [{"atom": "Rh105", "spin": 1.56}, {"atom": "O96", "spin": 0.16, "from_the_added_atom_angstrom": 2.1, "bonds": "Rh at 2.07, La at 2.44, La at 2.49, La at 2.53, La at 2.93 Å"}, {"atom": "O54", "spin": 0.15, "from_the_added_atom_angstrom": 2.1, "bonds": "Rh at 2.06, La at 2.32, La at 2.45, La at 2.62 Å"}, {"atom": "O101", "spin": 0.1, "from_the_added_atom_angstrom": 2.1, "bonds": "Rh at 2.06, La at 2.41, La at 2.43, La at 2.44 Å"}], "other_minima": [{"uncorrected_energy_over_this_in_hse06_ev": 0.91, "unpaired_electrons": 2, "carriers": "some trapped elsewhere in the film"}], "unpaired_electrons_tried_in_either_method": [0, 2, 4], "starts": {"HSE06": 2, "r²SCAN": 19}, "largest_force_ev_per_angstrom": 0.027, "relaxed_positions_of_atoms_that_moved_over_0.15_angstrom": {"La2": [3.22, 5.86, 4.04], "La4": [10.43, 8.67, 2.88], "La6": [8.23, 4.11, 10.84], "La11": [7.48, 9.09, 0.29], "La12": [10.3, 4.39, 8.1], "La13": [5.96, 4.64, 7.72], "La14": [5.46, 11.36, 13.22], "La23": [7.47, 7.35, 9.4], "La26": [1.71, 9.43, 4.04], "La31": [8.45, 7.6, 5.92], "La32": [0.86, 3.42, 10.24], "O44": [7.49, 0.72, 4.63], "O47": [0.44, 7.5, 3.65], "O49": [9.77, 9.44, 0.12], "O50": [1.51, 5.34, 5.75], "O54": [6.36, 2.94, 9.43], "O55": [10.51, 3.44, 6.01], "O58": [7.07, 3.54, 6.13], "O61": [8.21, 9.25, 7.86], "O63": [6.27, 3.9, 12.21], "O69": [8.21, 5.17, 8.71], "O70": [12.7, 11.55, 9.47], "O74": [0.94, 9.37, 6.35], "O76": [0.72, 9.61, 1.88], "O77": [10.53, 12.3, 6.59], "O78": [3.77, 8.21, 4.65], "O79": [7.17, 3.7, 3.11], "O81": [4.3, 4.05, 2.89], "O82": [9.22, 6.78, 3.92], "O83": [7.46, 9.3, 10.71], "O85": [10.41, 6.42, 6.85], "O88": [8.51, 6.49, 11.41], "O90": [4.84, 9.07, 0.41], "O91": [0.63, 3.98, 0.1], "O94": [0.78, 11.19, -0.58], "O98": [3.39, 0.97, 9.77], "O100": [10.6, 4.58, 10.63], "O102": [5.54, 6.32, 10.12], "O103": [4.32, 4.53, 5.81], "Rh105": [7.52, 1.34, 8.81]}}]}